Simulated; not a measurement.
{"formula": "Li2(OH)I", "space_group": "Pnma", "property": "spin–orbit splittings at the band edges", "method": {"name": "r²SCAN with spin–orbit coupling", "program": "dft", "known_error": "In our tests on 11 semiconductors with no atom heavier than tellurium, r²SCAN's split-off energies were typically 5% under the measured ones (in Carrier and Wei, arXiv:cond-mat/0403409), while its gaps are usually too narrow, and its spin splittings have had only one test against measurement (Sakano et al., arXiv:1205.3005)."}, "notes": ["The bands, and so the gap, were made self-consistent with spin–orbit coupling, with no atom moved.", "The crystal has an inversion, which with time reversal keeps every level twofold, so no band's spins are split.", "The remaining notes are on the crystal's structure and ground state.", "The gap in r²SCAN is typically 20 to 30% too narrow, by our tests.", "With spin–orbit coupling a gap in r²SCAN is usually too narrow, so it needn't be nearer the real one than the gap without."], "caution": "The crystal's structure or ground state is in some doubt; see the notes after the results.", "structure": {"cell": {"a": 10.335, "b": 5.556, "c": 6.664}, "sites": [["Li", "8d", 0.1095, 0.0004, 0.061], ["O", "4c", 0.4804, 0.25, 0.4177], ["H", "4c", 0.4499, 0.25, 0.2804], ["I", "4c", 0.3258, 0.25, 0.9154]], "relaxed_in": "r²SCAN", "starting_structure": "a calculated one from the Materials Project"}, "values": {"r²SCAN_gap_without_the_coupling_eV": 4.98, "r²SCAN_gap_with_the_coupling_eV": 4.74, "valence_top_at": "Γ", "conduction_bottom_at": "Γ", "valence_spin_splitting_meV": 0, "valence_spin_splitting_coefficient_α_eV_Å": 0, "conduction_spin_splitting_meV": 0, "conduction_spin_splitting_coefficient_α_eV_Å": 0}, "ground_state": {"method": "r²SCAN", "program": "dft", "energy_above_hull_meV_per_atom": 0, "magnetic_order": "none"}, "notes_on_the_results": {"notes": ["Without the coupling, neither edge is a threefold level that lies clear of the other bands, so no split-off energy is given.", "The remaining notes are on the crystal's structure and ground state.", "The competing phase LiI in space group P6_3mc has its ions in tetrahedra, and isn't the usual form, which is rock salt."]}, "run_times": {"this_property": ["r²SCAN+SOC single point with band energies (20 atoms, 24 k-points, with a search for the band edges over many further k-points): 15 s on 16 vCPUs (AMD EPYC)."]}}